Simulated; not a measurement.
{"stack_from_the_bottom_up": "Ru(0001) | 2 atomic planes of Ta(110) | Ru(0001)", "subject": "The electrical resistance and the adhesion of a thin crystalline layer between two conductors, as at the floor of a via in a chip's wiring.", "series": ["Conductors on both sides of 2 atomic planes of Ta(110) (what changes is the conductor, and with it the match of the lattices)", "Films of Ta(110) between two crystals of Ru(0001) (what changes is the film's thickness)"], "method": {"structure": "Plane-wave PAW r²SCAN in our DFT code, at 0 K, with a smooth cutoff centred on 450 eV and no spin–orbit coupling. The slab has 128 atoms and 70 Å², with vacuum beyond it and a dipole correction. Its crystals share one plane lattice, at which each bulk was relaxed along the normal. Each lead's outer planes keep that bulk's spacing, and the upper ones move as one block. The rest was relaxed with 12 k-points in the plane and 0.2 eV of Gaussian smearing, without spin.", "search": "The learned potentials PET-MAD-XS and PET-MAD proposed forms, in 360 relaxations and short anneals. Those varied each crystal's translation and twin, and the number of each lead's atoms at its face (by whole formula units), which come from or go to its bulk. 2 of 2 independent searches ended within 0.01 J/m² of PET-MAD's lowest. r²SCAN relaxed 3 forms, and the lowest that kept both leads' crystals whole is given. The faces, their terminations and orientation, and the repeat were chosen, and not searched. The interfaces were kept sharp, so mixing and reaction weren't tried.", "resistance": "Landauer transmission at zero bias between two semi-infinite perfect crystals, from plane-wave PAW DFT in our DFT code, in r²SCAN, PBEsol and LAK (the meta-GGA of Lebeda, Aschebrock and Kümmel), all on one structure. The junction's potential comes from a slab of 249 atoms, with about 15 Å or more of each crystal, k-points that span 38 Å or more, a Gaussian smearing of 0.1 eV and no search for lower electronic states. Each crystal's potential comes from a bulk run of its own. The plane waves fade out smoothly around 450 eV in r²SCAN, 360 eV in PBEsol and 570 eV in LAK. The conductance per area, G, is averaged over the electrons' energies at 300 K, with the atoms at rest, and is summed over 82 inequivalent k-points in r²SCAN, on a fixed mesh of 20×8. With G₁ and G₂ the perfect crystals' ballistic conductances, the specific resistance is 1/G − (1/G₁ + 1/G₂)/2, a formula that takes the arriving electrons' directions to be randomised. 1 fΩ m² is 10⁻¹⁵ Ω m².", "adhesion": "The work of adhesion parts two materials. A bare lead is left with a perfect, pure face, for which any atoms come from or go to its bulk, and a film stays on its other side. The stack has the same layers from both ends, so only its upper side was parted. Each half keeps the stack's plane lattice, and was shaken and relaxed by r²SCAN, with no search for reconstructions. The energies are single points with 24 k-points and 0.15 eV of smearing, extrapolated to none, each with a search for lower electronic states, which tries other magnetic orders in r²SCAN only. PBEsol and RPBE use r²SCAN's structures, scaled evenly to their own mean volume of the two leads."}, "checks_and_errors": {"resistance": "This method missed its lab check. On sharp joins of 27 pairs of elemental metals, the main method differed from the resistances measured in cold, mostly sputtered multilayers by a factor of 1.8 on average, with 16 too high, and several off by over threefold. A magnet counted by a quarter of the sum of its two spins' resistances. Without the 4 pairs that mix most in those samples the mean factor was 1.6. Where two pairs' measurements differ by over 75%, it ordered them rightly 83% of the time. Through a layer of h-BN it was many orders of magnitude under the one measurement, whose transferred sheet may not have been in clean contact. We found no usable measurement for a conducting liner, a residue or a compound's join. As a second code, SIESTA with TBtrans repeated 88 of our smaller junctions in PBEsol, on the same structures and by the same formula. Of those, 53 had a liner or residue, and 81 were drawn at random. It gave no result on 2 more. It hadn't finished 2 more. Our DFT code's whole resistance differed from SIESTA's by a median 1.9%, and by at most 17%.", "adhesion": "Works of adhesion missed our lab check, on 12 similar pairs, nearly all with Cu. Clean cells at 0 K differed from the measurements, most of which were made hot, by 99% of their size on average (10 too high).", "our_tests_of_these_stacks": "In 12 stacks, longer leads with refined k-points moved the resistance by under 4%, but by 9% through graphene. In eight, denser k-points moved the work by under 1%. Relaxing 4 Å more of each lead moved the work by up to 3%, and the resistance by up to 4% in six joins and by 5, 9 and 21% through three crystalline films. In 11 such stacks drawn at random, a search of twice the effort from another seed found a form over 0.01 J/m² lower once, by 0.08 J/m². The match matters more: Mo(001) | TiN(001) | Mo(001) had about three times the resistance and twice the adhesion with Mo[100] along TiN[110], atom for atom, as with their cube axes aligned, at 8:9 cells.", "limits": "The film has no vacancies or grain boundaries, and its atoms are at rest, so it lacks a real film's own resistivity, and its resistance needn't rise with its thickness. A real liner is often amorphous, off its formula or oxidised. A small repeat has no widely spaced misfit dislocations, and fixes the crystals' orientation and strain."}, "layers_in_r²SCAN": {"lower Ru": {"crystal": "hcp", "surface_cells": 11, "principal_strains_in_the_plane_percent": [0.0, -0.1], "strain_along_the_normal_percent": 0.0}, "Ta": {"crystal": "bcc", "surface_cells": 9, "principal_strains_in_the_plane_percent": [0.1, 0.0], "height_from_its_lowest_atom_to_its_highest_A": 2.39, "mean_and_largest_distance_of_an_atom_from_its_crystal's_site_A": [0.04, 0.04], "least_angle_between_its_closest_rows_and_those_of_the_crystal_below_deg": 5}, "upper Ru": {"crystal": "hcp", "surface_cells": 11, "principal_strains_in_the_plane_percent": [0.0, -0.1], "strain_along_the_normal_percent": 0.0, "least_angle_between_its_closest_rows_and_those_of_the_crystal_below_deg": 5}, "atoms_added_to_the_lower_and_the_upper_lead's_perfect_face": [0, 0]}, "resistance": {"by_method": {"r²SCAN": {"specific_resistance_fOhm_m2": 1.37, "conductance_per_fOhm_m2": 0.5097, "perfect_crystal's_ballistic_conductance_per_fOhm_m2": 1.69, "percent_of_channels_reflected": 69.8, "change_in_the_resistance_on_every_other_k_point_percent": 2.5}, "PBEsol": {"specific_resistance_fOhm_m2": 1.27, "conductance_per_fOhm_m2": 0.5362, "perfect_crystal's_ballistic_conductance_per_fOhm_m2": 1.68, "percent_of_channels_reflected": 68.1, "change_in_the_resistance_on_every_other_k_point_percent": 2.0}, "LAK": {"specific_resistance_fOhm_m2": 1.5, "conductance_per_fOhm_m2": 0.4777, "perfect_crystal's_ballistic_conductance_per_fOhm_m2": 1.69, "percent_of_channels_reflected": 71.8, "change_in_the_resistance_on_every_other_k_point_percent": 3.3}}, "range_across_methods_as_percent_of_their_mean": 16.9, "what_it_adds_to_a_via_of_10_by_10_nm_in_r²SCAN_ohm": 13.7}, "adhesion": {"Ta | upper Ru": {"work_of_adhesion_J_m2": {"r²SCAN": 5.47, "PBEsol": 5.58, "RPBE": 4.68}, "work_functions_of_the_parted_faces_in_r²SCAN_eV": {"lower half": 4.87, "upper half": 4.96}}}, "with_copper_for_comparison": {"Cu(111) | 2 atomic planes of Ta(110) | Cu(111)": {"specific_resistance_fOhm_m2": {"r²SCAN": 1.63, "PBEsol": 1.44, "LAK": 1.9}, "work_of_adhesion_J_m2": {"r²SCAN": 3.52, "PBEsol": 3.63, "RPBE": 2.79}}}, "bonds_and_charges_in_r²SCAN": {"lower Ru | Ta": {"spacing_of_the_two_first_layers_A": 2.27, "their_ranges_of_heights_A": [0.09, 0.03], "pairs_of_the_two_materials": {"Ru-Ta": {"shortest_A": 2.58, "within_3.48_A": {"per_nm2": 44.5, "mean_A": 2.87}}}, "atoms_at_the_interface": {"lower Ru": {"Ru": {"atoms": 11, "mean_bader_charge_e": -0.35}}, "Ta": {"Ta": {"atoms": 9, "mean_bader_charge_e": 0.42}}}}, "Ta | upper Ru": {"spacing_of_the_two_first_layers_A": 2.27, "their_ranges_of_heights_A": [0.02, 0.09], "pairs_of_the_two_materials": {"Ta-Ru": {"shortest_A": 2.58, "within_3.48_A": {"per_nm2": 44.5, "mean_A": 2.87}}}, "atoms_at_the_interface": {"Ta": {"Ta": {"atoms": 9, "mean_bader_charge_e": 0.42}}, "upper Ru": {"Ru": {"atoms": 11, "mean_bader_charge_e": -0.35}}}}, "the leads' deeper relaxed planes": {"lower Ru": {"Ru": {"atoms": 22, "mean_bader_charge_e": 0.01}}, "upper Ru": {"Ru": {"atoms": 22, "mean_bader_charge_e": 0.01}}}, "net_bader_charge_e_per_nm2": {"lower Ru": -5.4, "Ta": 10.8, "upper Ru": -5.4}}, "structure": {"about": "The relaxed slab. Its first 22 atoms and its next 22 are perfect crystal, which the lower and the upper lead continue.", "cell_A": [[4.6805, 0.0, 0.0], [-2.3402, 14.8727, 0.0], [0.0, 0.0, 37.0]], "atoms_A": [["Ru", 0.0, 0.0, 8.631], ["Ru", 0.0, 2.704, 8.631], ["Ru", 0.0, 5.408, 8.631], ["Ru", 0.0, 8.112, 8.631], ["Ru", 0.0, 10.817, 8.631], ["Ru", 0.0, 13.521, 8.631], ["Ru", 2.34, 1.352, 8.631], ["Ru", 2.34, 4.056, 8.631], ["Ru", 2.34, 6.76, 8.631], ["Ru", 2.34, 9.464, 8.631], ["Ru", 2.34, 12.169, 8.631], ["Ru", -1.56, 13.521, 6.5], ["Ru", 0.78, 1.352, 6.5], ["Ru", 0.78, 4.056, 6.5], ["Ru", 0.78, 6.76, 6.5], ["Ru", 0.78, 9.464, 6.5], ["Ru", 0.78, 12.169, 6.5], ["Ru", 3.12, 0.0, 6.5], ["Ru", 3.12, 2.704, 6.5], ["Ru", 3.12, 5.408, 6.5], ["Ru", 3.12, 8.112, 6.5], ["Ru", -1.56, 10.817, 6.5], ["Ru", 1.655, 8.106, 28.33], ["Ru", 1.655, 10.81, 28.33], ["Ru", 1.655, 13.514, 28.33], ["Ru", 3.996, 1.346, 28.33], ["Ru", 3.996, 4.05, 28.33], ["Ru", -0.685, 6.754, 28.33], ["Ru", -0.685, 9.458, 28.33], ["Ru", -0.685, 12.162, 28.33], ["Ru", 1.655, -0.006, 28.33], ["Ru", 1.655, 2.698, 28.33], ["Ru", 1.655, 5.402, 28.33], ["Ru", 0.875, 9.458, 30.461], ["Ru", 0.875, 12.162, 30.461], ["Ru", 3.215, -0.006, 30.461], ["Ru", 3.215, 2.698, 30.461], ["Ru", 3.215, 5.402, 30.461], ["Ru", 3.215, 8.106, 30.461], ["Ru", -1.465, 10.81, 30.461], ["Ru", -1.465, 13.514, 30.461], ["Ru", 0.875, 1.346, 30.461], ["Ru", 0.875, 4.05, 30.461], ["Ru", 0.875, 6.754, 30.461], ["Ru", -1.494, 13.507, 15.035], ["Ru", 0.781, 1.323, 14.993], ["Ru", 0.728, 4.044, 15.067], ["Ru", 0.738, 6.782, 15.053], ["Ru", 0.801, 9.493, 14.985], ["Ru", 0.852, 12.172, 15.049], ["Ru", 0.818, 14.846, 14.994], ["Ru", 3.089, 2.678, 15.036], ["Ru", 3.065, 5.413, 15.072], ["Ru", 3.105, 8.141, 15.011], ["Ru", -1.504, 10.837, 15.016], ["Ru", 0.028, -0.007, 12.869], ["Ru", -0.01, 2.706, 12.896], ["Ru", -0.024, 5.407, 12.914], ["Ru", -0.001, 8.111, 12.884], ["Ru", 0.034, 10.823, 12.87], ["Ru", 0.038, 13.515, 12.874], ["Ru", 2.349, 1.35, 12.877], ["Ru", 2.319, 4.057, 12.911], ["Ru", 2.324, 6.758, 12.904], ["Ru", 2.36, 9.469, 12.87], ["Ru", 2.381, 12.17, 12.878], ["Ru", -1.543, 13.518, 10.762], ["Ru", 0.782, 1.356, 10.767], ["Ru", 0.769, 4.06, 10.769], ["Ru", 0.771, 6.756, 10.77], ["Ru", 0.786, 9.464, 10.765], ["Ru", 0.799, 12.169, 10.761], ["Ru", 3.131, -0.001, 10.765], ["Ru", 3.115, 2.71, 10.769], ["Ru", 3.108, 5.407, 10.769], ["Ru", 3.117, 8.108, 10.768], ["Ru", -1.546, 10.819, 10.763], ["Ta", 1.979, 10.432, 17.296], ["Ta", -0.378, 12.093, 17.314], ["Ta", 1.969, 13.756, 17.306], ["Ta", 1.998, 0.541, 17.29], ["Ta", -0.31, 2.189, 17.294], ["Ta", 2.041, 3.836, 17.304], ["Ta", -0.299, 5.483, 17.306], ["Ta", 2.036, 7.132, 17.299], ["Ta", -0.327, 8.78, 17.289], ["Ta", 1.983, 8.779, 19.675], ["Ta", -0.322, 10.43, 19.668], ["Ta", 2.036, 12.092, 19.65], ["Ta", -0.31, 13.755, 19.659], ["Ta", 4.342, 0.539, 19.675], ["Ta", 1.97, 2.188, 19.671], ["Ta", -0.382, 3.836, 19.66], ["Ta", 1.957, 5.484, 19.658], ["Ta", -0.38, 7.131, 19.665], ["Ru", 0.857, 9.487, 21.978], ["Ru", 0.805, 12.167, 21.915], ["Ru", 0.839, 14.84, 21.97], ["Ru", 3.249, 2.671, 21.929], ["Ru", 3.273, 5.406, 21.891], ["Ru", 3.233, 8.135, 21.952], ["Ru", -1.519, 10.832, 21.948], ["Ru", -1.53, 13.501, 21.928], ["Ru", 0.876, 1.316, 21.971], ["Ru", 0.929, 4.037, 21.897], ["Ru", 0.92, 6.774, 21.91], ["Ru", 1.657, 8.106, 24.078], ["Ru", 1.622, 10.817, 24.092], ["Ru", 1.619, 13.509, 24.089], ["Ru", 3.988, 1.345, 24.087], ["Ru", 4.018, 4.052, 24.052], ["Ru", -0.667, 6.753, 24.058], ["Ru", -0.703, 9.463, 24.092], ["Ru", -0.724, 12.165, 24.085], ["Ru", 1.629, -0.012, 24.095], ["Ru", 1.667, 2.7, 24.068], ["Ru", 1.681, 5.402, 24.048], ["Ru", 0.87, 9.457, 26.196], ["Ru", 0.857, 12.163, 26.201], ["Ru", 3.206, -0.007, 26.198], ["Ru", 3.223, 2.703, 26.192], ["Ru", 3.228, 5.401, 26.193], ["Ru", 3.218, 8.101, 26.194], ["Ru", -1.478, 10.813, 26.199], ["Ru", -1.481, 13.512, 26.2], ["Ru", 0.875, 1.349, 26.196], ["Ru", 0.888, 4.053, 26.193], ["Ru", 0.884, 6.749, 26.192]]}, "run_times": ["r²SCAN relaxation of a bulk crystal, in our DFT code, 2 runs (1 to 2 atoms): 5 to 7 s each on 8 vCPUs (AMD EPYC).", "r²SCAN relaxation of the bulk crystals on their common plane lattice, in our DFT code (1 atoms): 43 s on 8 vCPUs (AMD EPYC).", "search for the stack's forms with the learned potentials PET-MAD-XS and PET-MAD, 2 runs (128 atoms): 432 to 627 s each on 16 vCPUs (AMD EPYC).", "r²SCAN relaxation of the stack, in our DFT code, 3 runs (127 to 128 atoms): 1,014 to 1,481 s each on 16 vCPUs (Intel Xeon, Intel Xeon 6975P-C).", "r²SCAN single point of a strained bulk crystal, in our DFT code (2 atoms): 22 s on 16 vCPUs (AMD EPYC).", "r²SCAN single point, in our DFT code (128 atoms): 1,795 s on 32 vCPUs (AMD EPYC).", "r²SCAN relaxation of one of the parted halves, in our DFT code, 2 runs (55 to 73 atoms): 159 to 775 s each on 16 vCPUs (Intel Xeon).", "r²SCAN single point, in our DFT code, 2 runs (55 to 73 atoms): 837 to 3,481 s each on 16 vCPUs (AMD EPYC, Intel Xeon).", "PBEsol relaxation of a bulk crystal, in our DFT code (2 atoms): 10 s on 8 vCPUs (AMD EPYC).", "PBEsol single point, in our DFT code, 2 runs (55 to 73 atoms): 398 to 1,465 s each on 16 vCPUs (AMD EPYC, Intel Xeon).", "RPBE relaxation of a bulk crystal, in our DFT code (2 atoms): 7 s on 8 vCPUs (AMD EPYC).", "RPBE single point, in our DFT code, 2 runs (55 to 73 atoms): 546 to 1,272 s each on 16 vCPUs (Intel Xeon).", "PBEsol single point, in our DFT code (128 atoms): 1,506 s on 32 vCPUs (AMD EPYC 9755).", "RPBE single point, in our DFT code (128 atoms): 2,545 s on 32 vCPUs (Intel Xeon).", "r²SCAN transmission in our DFT code (249 atoms): 5,101 s on 32 vCPUs (Intel Xeon).", "PBEsol transmission in our DFT code (249 atoms): 2,874 s on 32 vCPUs (AMD EPYC).", "LAK transmission in our DFT code, in which at least one calculation stopped for want of memory: 579 s on 32 vCPUs (AMD EPYC).", "LAK transmission in our DFT code (249 atoms): 3,394 s on 32 vCPUs (AMD EPYC)."]}